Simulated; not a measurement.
{"formula": "BaCaNi3", "space_group": "P3m1", "property": "magnetocrystalline anisotropy and orbital moments", "method": {"name": "r²SCAN with spin–orbit coupling, in the projected form, by second variation, summed by tetrahedra", "program": "dft", "known_error": "On 20 ferromagnetic metals in our tests, given their measured structures and orders, it had the measured easy direction for 16 and the anisotropy constant within a factor of two for 10, but another order can reverse its sign. r²SCAN has no unique form for spins that can tilt. On 60 random magnets with small cells, in the DFT code but with smearing, older PAW data and coarser k-meshes, the spin–orbit part in its multicollinear form, which we trust less, differed from the projected form's by a median of 21%, and had the other sign for 6. In the projected form, second variation came within 10% of self-consistent runs for 56 of the 58 of those that had both."}, "notes": ["The anisotropy is for 0 K, and includes the dipolar energy. We haven't tested the orbital moments against measurements.", "An element's sites are numbered as they come in the structure."], "caution": "The crystal's structure or ground state is in some doubt; see the notes after the results.", "structure": {"cell": {"a": 4.056, "c": 8.593}, "sites": [["Ba", "1a", 0, 0, 0], ["Ca", "1b", "1/3", "2/3", 0.4506], ["Ni", "1a", 0, 0, 0.6734], ["Ni", "1b", "1/3", "2/3", 0.7528], ["Ni", "1c", "2/3", "1/3", 0.7037]], "relaxed_in": "r²SCAN+rVV10", "starting_structure": "a calculated one from the Open Quantum Materials Database"}, "values": {"anisotropy_constant_MJ_per_m3": 0.04, "anisotropy_energy_meV_per_magnetic_atom": 0.015, "easy_axis": "c", "direction_is_clear_of_the_k_point_error": false, "orbital_moments_μB": {"spins along c": {"Ni1": 0.021, "Ni2": 0.013, "Ni3": 0.039}, "spins along a": {"Ni1": 0.015, "Ni2": 0.011, "Ni3": 0.022}}}, "ground_state": {"method": "r²SCAN+rVV10", "program": "dft", "energy_above_hull_meV_per_atom": 62, "magnetic_order": "ferromagnetic", "kind_of_order_is_decided_in_this_method": false}, "notes_on_the_results": {"notes": ["Spin–orbit coupling is added to the collinear state by second variation. In r²SCAN the spin moments within atomic spheres are Ni1 0.24, Ni2 0.15, Ni3 0.36 μB.", "The easy axis comes out as c. Spins at right angles to it, along a, cost 0.0151 meV per magnetic atom more, so K = 0.040 MJ/m³, to within about 0.062 from the k-points and how they are summed. K is too near its error, so which direction is easier isn't settled.", "In meV per magnetic atom, the energy along a less that along c is made of +0.0210 from spin–orbit coupling in second variation with smearing, −0.0040 from removing the smearing and −0.0020 from the dipolar fields between the atoms (without a sample's shape). Half the change in each element's spin–orbit energy is Ba +0.0046, Ca −0.0008, Ni +0.0169. That splits what two elements cause together equally between them, and would add up to the first part if second order were exact.", "Orbital moments are means over a site's atoms, projected on orthogonalised (Löwdin) atomic orbitals, in second variation, and positive where parallel to the atom's spin.", "The dipolar part is summed over the spin density of the run without spin–orbit coupling. It leaves out each atom's field on itself, taking an atom to be all the points that lie nearest to it. With touching spheres as the atoms, it would be −0.0021 meV per magnetic atom, in place of −0.0020.", "In its projected form, r²SCAN sees the spin density only along the direction that is being tested, so a tilt of the spins away from that direction has no exchange field.", "The finest k-mesh has 3,240 points. The directions' energies are summed on it by tetrahedra, which have no smearing but converge more slowly with the k-mesh. The density, the spin and orbital moments and the elements' shares have a Gaussian smearing of 0.1 eV. The PAW data and the cutoff, of 528 eV, are the defaults of the DFT code.", "The remaining notes are on the crystal's structure and ground state.", "The magnetic order is undecided, since the lowest states are too close to rank with confidence. DFT often gives a metal weak moments that the real one lacks, so this one's may not be real."]}, "run_times": {"this_property": ["r²SCAN single point (5 atoms, 405 k-points, spin-polarised): 52 s on 4 vCPUs (Intel Xeon).", "NumPy and SciPy, dipolar sum over the spin density: 5 s on 4 vCPUs (Intel Xeon).", "r²SCAN single point with force-theorem magnetic anisotropy, continued from the converged state (5 atoms, 405 k-points, 3,240-point k-mesh for the non-self-consistent bands, spin-polarised): 5.7 min on 4 vCPUs (Intel Xeon).", "Together these used 27 vCPU-minutes."]}}